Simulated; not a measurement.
{"formula": "In2MoO4(TeO3)2", "space_group": "P2_1/c", "property": "point defect", "of": {"defect": "O vacancy", "site": ["O", "4e", 0.393, 0.5825, 0.9989]}, "method": {"name": "DD-RSH-CAM supercell at one k-point, with the atoms held where r²SCAN+rVV10 left them after a search in PBEsol, and corrected for its size", "program": "VASP 6.6.1, with our DFT code for the band gap and the permittivities, and pydefect 0.10.1 for the correction", "known_error": "Seven anion vacancies' levels were 0.2 eV from measured ones on average."}, "notes": ["VASP then ran DD-RSH-CAM on three of the defect's structures and on the perfect cell, with the atoms held. Those are the states that were stable in r²SCAN or might become so, and the hybrid hasn't tested any other charge. The valence-band top is the perfect cell's highest level, moved by r²SCAN's step from its k-point to the true top, and the gap of 4.8 eV is DD-RSH-CAM's by our DFT code. These values leave out spin–orbit coupling, which hardly changes the ground state's gap. DD-RSH-CAM's share of exact exchange falls from 100% at short range to 22% at long range, which is the inverse of the crystal's electronic permittivity, and is half way between at 0.4 Å. Where a band edge is made of d levels whose shell isn't full, DD-RSH-CAM's gap can be far too wide: by 1 to 3 eV in the monoxides from MnO to NiO (Liu et al., 2020, J. Phys.: Condens. Matter 32, 015502). In our tests it is 0.7 eV too wide in TiO₂, whose shell is empty, and in LiCoO₂, whose cobalt has no moment, it is 6.5 eV where HSE06 gives 4.2.", "Only the nearest neighbours are listed, so longer bonds may be left out.", "The remaining notes are on the crystal's structure and ground state.", "In a wide-gap oxide of Ti, V, Nb, Ta, Mo or W, the gap in r²SCAN+rVV10 is typically 0 to 15% below the measured edge of absorption, by our tests."], "caution": "Some of these results are doubtful; see the notes after them.", "structure": {"cell": {"a": 11.97, "b": 5.342, "c": 16.881, "beta": 131.83}, "sites": [["In", "4e", 0.0312, 0.2079, 0.1863], ["In", "4e", 0.1811, 0.7408, 0.1252], ["Mo", "4e", 0.3304, 0.7303, 0.3924], ["Te", "4e", 0.1879, 0.1945, 0.4657], ["Te", "4e", 0.3923, 0.2346, 0.7649], ["O", "4e", 0.0163, 0.1044, 0.9153], ["O", "4e", 0.0824, 0.0486, 0.3256], ["O", "4e", 0.1023, 0.5926, 0.9791], ["O", "4e", 0.189, 0.5306, 0.3732], ["O", "4e", 0.2067, 0.0759, 0.7186], ["O", "4e", 0.2549, 0.5686, 0.779], ["O", "4e", 0.2757, 0.0848, 0.134], ["O", "4e", 0.393, 0.5825, 0.9989], ["O", "4e", 0.3973, 0.5571, 0.2021], ["O", "4e", 0.48, 0.5783, 0.418]], "relaxed_in": "r²SCAN+rVV10", "starting_structure": "a measured one from the Crystallography Open Database"}, "values": {"host_band_gap_eV": 4.79, "stable_charges": [2, 1, 0], "further_charges_may_be_stable": true, "transition_levels": [{"charges": "+2/+1", "above_valence_band_eV": 2.53, "below_conduction_band_eV": 2.26}, {"charges": "+1/0", "above_valence_band_eV": null, "below_conduction_band_eV": null}]}, "ground_state": {"method": "r²SCAN+rVV10", "program": "our DFT code", "energy_above_hull_meV_per_atom": 0, "magnetic_order": "none"}, "notes_on_the_results": {"notes": ["Charges from +2 to 0 were calculated, in a supercell of 120 atoms whose images lie 10.7 Å apart. There, at one mean-value k-point, away from Γ, VASP relaxed seven defect structures with PBEsol, and then, with r²SCAN+rVV10, the best at each charge that the defect held. A relaxation stops, often at its first step in the second functional, once it is predicted to gain under 4 meV more in the first or 8 meV in the second, and that gain is counted. One that runs out of steps may have up to 50 meV left. The size correction (after Kumagai and Oba) uses a static permittivity of 11.9 to 19.5 by axis. Of three sites it is on the one that is lowest at a charge of +2, by 0.08 and 0.37 eV in PBEsol. Its other charges were started only there, and on another site its levels may differ. Of the ten sites that O has, only three were calculated.", "A carrier that is widely spread in r²SCAN isn't shown to be localised in the hybrid. In so small a cell its exchange with itself and the size correction then make its level too deep, so that isn't settled.", "As the Fermi level rises through the gap, the defect's charge goes from +2 to +1, then 0. (+2/+1) lies 2.53 eV above the valence-band top and 2.26 eV below the conduction-band bottom. (+1/0) isn't settled, and came out 4.59 eV above the valence-band top and 0.20 eV below the conduction-band bottom. No negative state was found to be stable in the gap.", "Counting from the valence-band top, the study from r²SCAN+rVV10's energies, in HSE06's gap of 3.9 eV, has (+2/+1) at 1.95 eV; (+1/0) not settled. That puts (+2/+1) 1.97 eV below HSE06's conduction-band bottom.", "At a charge of +2, its nearest Mo (at first 1.73 Å away) moves about 0.65 Å outwards. At a charge of +1, with one unpaired electron and 76% of the atoms' spin on two Mo, one O atom nearby moves 1.3 Å, to lie between two empty sites, and then has 2 Mo at 1.89 Å. At a charge of 0, its nearest Mo (at first 1.73 Å away) moves about 0.15 Å inwards.", "At a charge of +1, DD-RSH-CAM leaves a force of 3.1 eV/Å, net of any in the perfect cell, on an atom, so that state might gain up to some tenths of an eV by relaxing.", "No run was made at a negative charge, since the search stops where PBEsol shows no level of the defect's own for more electrons, so such a state isn't ruled out."]}, "run_times": {"this_property": ["Our DFT code, r²SCAN DFPT permittivity and Born charges with their ground state (60 atoms, 12 k-points, 144-point k-mesh for the field's response in a reduced basis): 9.2 min on one H100 GPU.", "Our DFT code, RPA@r²SCAN dielectric matrix at one q-point with its ground state (60 atoms, 2 k-points, 3,355 empty bands, 100 eV screening cutoff): 8.9 min on 16 vCPUs (Intel Xeon).", "Our DFT code, DD-RSH-CAM single point (60 atoms, 8 k-points): 2.9 min on 32 vCPUs (AMD EPYC).", "Our DFT code, DD-RSH-CAM's screened stand-in single point with band energies (60 atoms, 8 k-points, bands at 2 k-points): 4.0 min on 32 vCPUs (AMD EPYC).", "Our DFT code, r²SCAN single point, 2 runs (60 atoms): 42 s (60 k-points) and 2.1 min (12 k-points) on 16 vCPUs (Intel Xeon).", "Our DFT code, r²SCAN single point with band energies, 4 runs (60 atoms): from 67 s (12 k-points, bands at 37 k-points) to 91 s (12 k-points, bands at 20 k-points) on 16 vCPUs (Intel Xeon), summing to 5.1 min.", "Our DFT code, HSE06 single point with band energies (60 atoms, 8 k-points, bands at 1 k-point): 3.9 min on 32 vCPUs (Intel Xeon).", "Our DFT code, r²SCAN DFPT Γ-point phonons, permittivity and Born charges with their ground state (60 atoms, 12 k-points, 144-point k-mesh for the field's response in a reduced basis): 2.1 h on 32 vCPUs (Intel Xeon).", "pydefect, finite-size charge corrections, 10 runs: 2 to 4 s each on 4 vCPUs, summing to 30 s.", "Its runs, timed or not, include those on the perfect crystal, and the semilocal search for the defect's structures."]}}